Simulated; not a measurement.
{"formula": "YSn3", "space_group": "Cmcm", "property": "optical response and colour of a metal", "method": {"name": "r²SCAN", "program": "dft", "known_error": "In our tests on 21 metals, its reflectance near 633 nm missed the measured one by 4 percentage points in the median, but by 19 to 28 in copper, TiN and AuAl₂, and in an earlier test by 38 in VN."}, "notes": ["The spectrum is that of independent particles, without local fields or spin–orbit coupling. The free electrons' damping isn't calculated, but taken as 0.1 eV. The transitions between bands are smeared by 0.1 eV, and their lifetimes, which would smooth peaks and dips, are left out.", "A reflectance is a flat surface's at normal incidence, and the colour is that of its mirror reflection in daylight. They and ε are means over polarisations. The film is free-standing and has that mean ε, and the sunlight is AM1.5G. The sphere is far smaller than the wavelength, and a value for a range is a mean over photon energy.", "The lowest plasmon is taken as the first energy at which ε₁ rises through zero with an ε₂ under 2, or under 5 if that zero is sharp. The strongest peak of energy loss can lie far higher. Over 8 eV ε₁ often grazes zero, so the plasmon can be many eV wide, and another zero could have counted. Its energy hasn't been tested against measurement.", "The remaining notes are on the crystal's structure and ground state.", "r²SCAN puts grey tin, the reference for Sn, about 0.1 eV per atom too far below white tin, the metal (against the real difference in Mehl et al., arXiv:2010.07168). So a metal's formation energy can be about 0.1 eV too high for each Sn atom, as our fit to measured intermetallics also finds, with a wide scatter. That changes its energy above the hull only where elemental Sn is a competing phase."], "values": {"unscreened_plasma_energy_of_free_electrons_eV": 4.77, "least_unscreened_plasma_energy_over_polarisations_eV": 3.1, "polarisation_of_plasmon_and_onset": "along c", "lowest_plasmon_eV": 13.97, "interband_onset_eV": null, "reflectance_percent": {"450 nm": 58, "550 nm": 64, "633 nm": 67, "650 nm": 68}, "permittivity_at_633_nm": {"ε1": -8.9, "ε2": 23}, "interband_ε2": {"0.5 eV": 74, "0.75 eV": 48, "1 eV": 44, "1.25 eV": 42, "1.5 eV": 35, "2 eV": 22, "3 eV": 15, "5 eV": 6.9}, "plasmonic_quality_−ε1/ε2_at_633_nm": 0.39, "colour_CIELAB": {"L*": 84, "a*": 0, "b*": 5, "C*": 5}, "sunlight_absorbed_by_an_opaque_piece_percent": 33, "daylight_through_a_10_nm_film_percent": 21, "width_of_hyperbolic_range_eV": 0.0, "absorption_of_a_small_sphere_in_water_um2_per_um3": {"400 to 700 nm": 15, "700 to 1350 nm": 3.2}, "mean_interband_ε2_from_800_to_2500_nm": 46}, "structure": {"cell": {"a": 4.397, "b": 22.288, "c": 4.37}, "sites": [["Y", "4c", 0, 0.0785, 0.25], ["Sn", "4c", 0, 0.4558, 0.25], ["Sn", "4c", 0, 0.6845, 0.25], ["Sn", "4c", 0, 0.814, 0.25]], "relaxed_in": "r²SCAN", "starting_structure": "a guess, made by putting other elements into another crystal's structure, and relaxing or resizing it with learned potentials"}, "ground_state": {"method": "r²SCAN", "program": "dft", "energy_above_hull_meV_per_atom": 4, "magnetic_order": "none"}, "notes_on_the_results": {"notes": ["The free electrons' plasma energy is 4.77 eV (5.4 along a, 3.1 along b and 5.5 along c). The plasmon is given for light polarised along c, where the crystal conducts best. With the transitions between bands, the lowest plasmon lies at 13.97 eV, where that polarisation's ε₁ rises through zero and ε₂, with the free electrons' part, is 0.18.", "For light polarised along c, the ε₂ of the transitions between bands is already over 1 at 0.3 eV, the lowest energy that is looked at, so no onset is given. A clear window, in which it stays under 1 just above the plasmon, is looked for only where the plasmon lies under 5 eV.", "At 633 nm, by axis, ε is −14 + 17i along a, 1.8 + 32i along b and −15 + 20i along c. Depending on the polarisation, it reflects 70% along a, 60% along b and 70% along c, a contrast of 10 points.", "The absorption of a small sphere of it in water has no strong, clear peak between 0.5 and 5 eV, but rises to 73 μm² per μm³ by 5 eV. The sphere's plasmon needs ε₁ near −3.5 and a small ε₂.", "From 0.57 eV to 2.41 eV, ε₁ is negative for one polarisation and positive for another. But to count as hyperbolic it has to be larger in size than ε₂ in both, and no such range is 0.05 eV wide. Within that stretch it comes nearest at 1.13 eV, where ε is −27 + 44i along a, 23 + 38i along b and −19 + 55i along c."]}, "run_times": {"this_property": ["r²SCAN single point with independent-particle optics (8 atoms, 280 k-points, 140-point k-mesh for the optics, 123 bands, k·p interpolation between the k-points): 2.0 min on 4 vCPUs (Intel Xeon)."]}}